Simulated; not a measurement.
{"formula": "YRh3Ga2", "space_group": "P6/mmm", "property": "electric field gradients and quadrupole couplings", "method": {"name": "r²SCAN", "program": "dft", "known_error": "In our tests on 74 crystals, 83 quadrupole couplings of various elements lay typically 10% from the measured ones, and within 25% four times in five, though small ones can be far off."}, "notes": ["The gradients are for atoms at rest. Vzz is the tensor's principal value of largest size. A coupling is the size of eQVzz/h, for the isotope's tabulated quadrupole moment Q (Stone, IAEA, INDC(NDS)-0833, 2021)."], "caution": "Some of these results are doubtful; see the notes after them.", "structure": {"cell": {"a": 5.561, "c": 3.772}, "sites": [["Y", "1a", 0, 0, 0], ["Rh", "3g", 0.5, 0, 0.5], ["Ga", "2c", "1/3", "2/3", 0]], "relaxed_in": "r²SCAN", "starting_structure": "a calculated one from the Alexandria database"}, "values": {"sites": {"Y": {"Vzz_1e21_V_per_m2": 3.14, "asymmetry": 0.0}, "Rh": {"Vzz_1e21_V_per_m2": 7.18, "asymmetry": 0.99}, "Ga": {"Vzz_1e21_V_per_m2": -8.41, "asymmetry": 0.0, "Vzz_axis": "along c", "isotope": "69Ga", "quadrupole_coupling_size_MHz": 34.8, "highest_NQR_line_MHz": 17.4}}}, "ground_state": {"method": "r²SCAN", "program": "dft", "energy_above_hull_meV_per_atom": 16, "magnetic_order": "none"}, "notes_on_the_results": {"notes": ["By Löwdin's projections, Ga's p orbital along the axis of Vzz holds 0.82 electrons, and the two across it 0.73 each on average. These counts move charge from anions to cations, so they compare only between sites with like neighbours, and to about 0.03 electron. In our tests an imbalance of under 0.2 electron followed the gradient poorly.", "At Y and Rh, a coarser mesh of k-points may change the gradient by up to a quarter, or by 0.04 × 10²¹ V/m² where it is small.", "Where the asymmetry is near 1, Vzz's sign and axis say little."]}, "run_times": {"this_property": ["r²SCAN single point with electric field gradients (6 atoms, 4,950 k-points): 14 s on 16 vCPUs (AMD EPYC).", "r²SCAN single point with electric field gradients (6 atoms, 2,448 k-points): 22 s on 4 vCPUs (AMD EPYC).", "r²SCAN single point (6 atoms, 1,053 k-points): 16 s on 4 vCPUs (AMD EPYC).", "Together these used 6.3 vCPU-minutes."]}}